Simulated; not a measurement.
{"formula": "CoNi2", "space_group": "Pnma", "property": "magnetic ground state among collinear orders", "method": {"name": "r²SCAN", "program": "dft", "known_error": "On metals of V to Ni other than oxides and halides in our tests, it told rightly whether a magnet has a net moment or is an antiferromagnet in 82 of 96, made strong magnets' net moments 14% too large on average, and gave moments to 13 of 22 that have no magnetic order. Its competing phases and elements may have used any of our builds. Put on one zero, their energies agreed within 0.13 meV per atom in nine of ten, but about one magnetic run in fifty ended in another state."}, "notes": ["The moments are spins alone, and a site's is that within a sphere whose radius is about 0.4 of its atom's shortest bond.", "A label such as Ni1 counts that element's sites, in the structure's order.", "Moments that are too large can reverse the polarisation's sign, as they do in iron.", "r²SCAN puts the magnetic metals Cr, Fe and Co too low in energy beside many of their compounds, so one that has been made can seem unstable, most of all where that element is among its competing phases.", "In our tests r²SCAN made most magnetic metals' net moments too large, a few by over half. A weak moment can be several times too large, and even a large one may not be real."], "caution": "Some of these results are doubtful; see the notes after them.", "values": {"magnetic_order": "ferromagnetic", "kind_of_order_is_decided_in_this_method": true, "net_moment_μB_per_formula_unit": 3.32, "magnetisation_T": 1.22, "site_moments_μB": {"Co": 2.01, "Ni1": 0.79, "Ni2": 0.78}, "spin_polarisation_at_fermi_level_percent": -59, "list_of_orders": [{"order": "parallel spins", "energy_meV_per_magnetic_atom": 0}, {"order": "spins opposed in none of the Co–Co pairs at 2.39 Å, all of the Ni1–Ni2 pairs at 2.46 Å and 1/4 of the Co–Ni1 pairs at 2.49 Å (0.4 μB on Ni)", "energy_meV_per_magnetic_atom": 97}, {"order": "spins opposed in half of the Co–Co pairs at 2.39 Å, half of the Ni1–Ni2 pairs at 2.46 Å and 1/4 of the Co–Ni1 pairs at 2.49 Å (0.4 μB on Ni)", "energy_meV_per_magnetic_atom": 139}, {"order": "spins opposed in all of the Co–Co pairs at 2.39 Å, none of the Ni1–Ni2 pairs at 2.46 Å and half of the Co–Ni1 pairs at 2.49 Å (0.4 to 0.7 μB on Ni)", "energy_meV_per_magnetic_atom": 147}]}, "structure": {"cell": {"a": 4.941, "b": 3.461, "c": 7.424}, "sites": [["Co", "4c", 0.1178, 0.25, 0.0784], ["Ni", "4c", 0.1205, 0.25, 0.4145], ["Ni", "4c", 0.1338, 0.25, 0.7497]], "relaxed_in": "r²SCAN", "starting_structure": "a calculated one from the Alexandria database"}, "ground_state": {"method": "r²SCAN", "program": "dft", "energy_above_hull_meV_per_atom": 10}, "notes_on_the_results": {"notes": ["By their coarse meshes of k-points, the list's energies can be several meV off.", "The polarisation is averaged over about 0.1 eV, and is negative since it favours the minority spin.", "This is the lowest state found from 31 collinear starts. The list's distances and energies, per Co or Ni atom, are from rougher runs with fewer k-points, on the structure relaxed from parallel spins. With the two compared states relaxed and with the full k-points, the best other state lies 95 meV per Co or Ni atom higher. The list leaves out further states, from +141 up."]}}